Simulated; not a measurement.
{"formula": "PtAuZn6", "space_group": "C2/m", "property": "Bader charges", "method": {"name": "r²SCAN, with Bader's analysis of the density", "program": "our DFT code", "known_error": "In our tests on over 100 crystals, our DFT code's and VASP's mean charges of an element differed by 0.01 e in the median, and by about 0.3 e at most, in perchlorates, where our DFT code's match a calculation with all the electrons."}, "notes": ["Sites are numbered by element in the order of the structure's list, and are given only where an element's atoms differ by 0.05 e or more.", "A Bader charge is not an oxidation state: in a salt it's usually smaller, and in an alloy it also counts how the atoms share the space.", "Our own script averages the atoms' charges, and gives any maximum of the density on a bond between two like atoms of a non-metal or metalloid to those atoms.", "Electrons between the atoms, as in an electride, count as an atom's unless the density has a maximum there.", "The values leave out spin–orbit coupling."], "values": {"mean_charges_e": {"Pt": -0.97, "Au": -0.72, "Zn": 0.28}, "charges_of_unlike_sites_e": {"Zn1": 0.31, "Zn2": 0.21, "Zn3": 0.32}, "mean_basin_volumes_Å3": {"Pt": 20.5, "Au": 20.1, "Zn": 12.9}}, "structure": {"cell": {"a": 11.78, "b": 4.574, "c": 4.804, "beta": 114.19}, "sites": [["Pt", "2a", 0, 0, 0], ["Au", "2d", 0, 0.5, 0.5], ["Zn", "4i", 0.1269, 0, 0.5919], ["Zn", "4i", 0.245, 0, 0.1845], ["Zn", "4i", 0.3743, 0, 0.8465]], "relaxed_in": "r²SCAN", "starting_structure": "a calculated one from the Alexandria database"}, "ground_state": {"method": "r²SCAN", "program": "our DFT code", "energy_above_hull_meV_per_atom": 83, "magnetic_order": "none"}, "run_times": {"this_property": ["Our DFT code, r²SCAN single point with Bader charges (8 atoms, 864 k-points): 16 s on 16 vCPUs (AMD EPYC)."]}}